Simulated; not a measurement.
{"kind": "a ferroelectric domain wall in a random alloy", "material": "Al₀.₅₀₀Sc₀.₅₀₀N", "phase": "wurtzite (P6₃mc), whose non-polar parent has flat hexagonal layers. That phase is assumed, and needn't be the stable one, nor switch in practice", "condition": "on its own relaxed lattice", "wall": "180° wall on (10-10), the zigzag inversion boundary IDB*", "method": "Plane-wave PAW DFT at 0 K, with no applied field and no zero-point energy, in the DFT code, whose builds are named with the runs below. The main method is r²SCAN+rVV10, on whose forces the structures were relaxed. The periodic cell has 216 sites and two walls, and is 26 Å long. It holds one random arrangement (number 1), with the guests spread evenly over the planes, and its lattice is the single domain's, relaxed in the host's shape. The wall's energy is the mean of four walls, from two cells in which the domains have changed places, so that the alloy's local preference for either domain cancels. One wall was then put at four places, 2.9 Å apart, which climbing elastic bands join, with the wall held flat, so that all the rows of atoms in one plane reverse together. A wall that moves row by row meets lower barriers. The learned potential PET-MAD proposed starts and steps. It relaxed 6 shaken copies of each single domain, 11 of each place of the wall and several starting paths for each band, and DFT tried the lowest. A copy of a single domain in which a row had reversed wasn't counted, though in a rich alloy one can be lower. The values in r²SCAN, PBEsol, LDA and HSE06 are single points on the main method's structures, stretched as each one's lattice of the pure host is, which tend to agree better than separate relaxations would. In a rich alloy the pure host's stretch leaves the other methods under stress. The DFT code's energies are on a shifted 2×2×1 k-mesh, at a cutoff of 540 eV (510 in HSE06). Its search for lower electronic states was on for each of those points, which were closed shells, without spin.", "numerical_checks": "One arrangement in a small cell is only a sample. Along one series of AlScN the wall's energy strayed from a smooth trend by up to about 20%. Barriers hold only for the cell that is named, since in AlN eight lone defects' effects on one changed by 100% of their mean size, on average, in a cell of twice the area.", "series": ["The 180° wall on (10-10), the zigzag inversion boundary IDB*, in AlN alloyed with Sc, in arrangement 1, changing the share of its Al that is replaced", "The 180° wall on (10-10), the zigzag inversion boundary IDB*, in AlN with about 50% of its Al replaced, in arrangement 1, changing the guests"], "lab_check": "No measured barrier or binding energy was found, nor any directly measured wall energy, so those are unchecked. The main method met five of six marks on walls' structure and gap, which were set beforehand. At GaN's (10-10) wall one domain's Ga layers lie 7.5 pm along c from the other's N layers, against a measured 8 ± 1 (7% less), and the wall expands by 4.7 pm, against 0 ± 4, which is the miss (1.7% of the planes' spacing; Labat et al., doi:10.1021/acsnano.5b03857). That plane is lower than (11-20), as is seen. The gap there is unchanged within 0.4%, where luminescence suggests a fall of 0.55% (arXiv:1607.04036). That met its mark only barely, so small changes of a gap shouldn't be trusted. In GaN with 31% Sc, the steps between facing columns are 2% larger for the metals, and 15% smaller for N, than those imaged in a film that its authors modelled at that share (arXiv:2312.08645).", "wall_energy_mJ_per_m2": {"r²SCAN+rVV10": 135, "r²SCAN": 132, "PBEsol": 123, "LDA": 128, "HSE06": 129}, "mean_barrier_of_the_three_steps_in_both_directions_mJ_per_m2": {"r²SCAN+rVV10": 138, "r²SCAN": 139, "PBEsol": 121, "LDA": 126, "HSE06": 135}, "agreement": "The methods agree on the sign of the wall's energy, and span 9% of the largest value. The methods agree on the sign of the mean barrier to one step of the wall, and span 13% of the largest value.", "frame": "The wall lies in the xy plane, with the domain A above it and B below, and a step moves it upwards, so that B grows. From the non-polar parent, A's cations are shifted against its anions towards +x, and B's towards −x, and at a 90° wall both towards +z as well. A row is a line of atoms along x.", "steps": [{"band": 1, "cations_in_the_rows_that_reverse": {"Sc": 6, "Al": 6}, "barrier_upwards_and_downwards_eV": {"r²SCAN+rVV10": [1.012, 0.606], "r²SCAN": [1.039, 0.625], "PBEsol": [0.913, 0.549], "LDA": [0.919, 0.554], "HSE06": [1.024, 0.606]}}, {"band": 2, "cations_in_the_rows_that_reverse": {"Al": 6, "Sc": 6}, "barrier_upwards_and_downwards_eV": {"r²SCAN+rVV10": [0.956, 1.11], "r²SCAN": [0.972, 1.124], "PBEsol": [0.852, 0.961], "LDA": [0.873, 1.001], "HSE06": [0.948, 1.09]}}, {"band": 3, "cations_in_the_rows_that_reverse": {"Al": 6, "Sc": 4}, "barrier_upwards_and_downwards_eV": {"r²SCAN+rVV10": [0.761, 0.602], "r²SCAN": [0.764, 0.601], "PBEsol": [0.643, 0.525], "LDA": [0.688, 0.55], "HSE06": [0.717, 0.568]}}], "in_r²SCAN+rVV10": {"lattice_Å": {"a": 3.381, "c": 4.825}, "shift_between_the_domains_as_a_share_of_the_pure_host's": 0.659, "wall's_area_in_the_cell_Å2": 97.9, "pure_host's_wall_energy_mJ_per_m2": 257, "bonds_and_charges": {"about": "An ion's neighbours are the counter-ions within 1.27 times the mean of its three shortest bonds.", "in_a_single_domain": {"Al": {"ions_by_number_of_neighbours": {"4": 54}, "shortest_mean_longest_bond_Å": [1.833, 1.922, 2.025], "least_and_most_Bader_charge": [2.48, 2.5]}, "N": {"least_and_most_Bader_charge": [-2.48, -1.79]}, "Sc": {"ions_by_number_of_neighbours": {"4": 25, "5": 29}, "shortest_mean_longest_bond_Å": [1.998, 2.147, 2.665], "least_and_most_Bader_charge": [1.87, 1.9]}}, "within_2.9_Å_of_the_walls": {"Al": {"ions_by_number_of_neighbours": {"4": 24}, "shortest_mean_longest_bond_Å": [1.82, 1.92, 2.058], "least_and_most_Bader_charge": [2.48, 2.5]}, "N": {"least_and_most_Bader_charge": [-2.47, -1.82]}, "Sc": {"ions_by_number_of_neighbours": {"4": 11, "5": 13}, "shortest_mean_longest_bond_Å": [2.002, 2.142, 2.632], "least_and_most_Bader_charge": [1.87, 1.9]}}}}, "gap_on_the_k-mesh,_which_misses_Γ,_in_a_single_domain_and_with_the_walls_eV": {"r²SCAN+rVV10": [3.37, 3.28], "HSE06": [4.25, 4.14]}, "structure_in_r²SCAN+rVV10": {"about": "The atoms within 2.9 Å of the plane where the domains were joined, in Å.", "cell": [[9.651, 0.0, 0.0], [0.0, 10.144, 0.0], [-0.052, 1.67, 26.365]], "atoms": ["Sc -0.128 6.663 -1.982", "N 2.553 6.851 -1.920", "Al -0.301 -0.069 -1.936", "N 2.607 -0.271 -2.086", "Sc -0.168 3.415 -1.965", "N 2.622 3.387 -2.125", "Al 4.529 6.731 -1.910", "N 7.439 6.520 -2.013", "Sc 4.739 -0.131 -1.965", "N 7.406 0.087 -1.831", "Al 4.537 3.399 -1.985", "N 7.379 3.382 -1.937", "Al 2.100 8.418 -1.014", "N 0.084 8.520 -0.902", "Sc 2.306 1.584 -1.162", "N 0.204 1.544 -1.196", "Sc 2.396 5.067 -0.902", "N 0.266 5.033 -0.825", "Sc 7.202 8.379 -0.899", "N 5.104 8.233 -0.998", "Al 6.983 1.752 -1.031", "N 4.987 1.789 -1.082", "Al 6.878 4.977 -1.045", "N 4.843 5.050 -0.979", "Al 0.287 8.381 1.001", "N 2.294 8.303 0.904", "Sc 0.020 1.687 0.879", "N 2.159 1.714 0.875", "Al 0.313 5.156 1.031", "N 2.212 5.211 1.145", "Sc 4.865 8.452 1.024", "N 6.990 8.622 1.156", "Sc 5.019 1.764 0.977", "N 7.302 1.724 0.962", "Al 5.042 5.009 0.979", "N 6.958 4.878 0.854", "Sc 2.409 10.164 1.965", "N -0.079 9.985 2.053", "Sc 2.461 3.392 2.011", "N -0.122 3.543 1.997", "Al 2.744 6.742 1.973", "N -0.287 6.777 1.755", "Al 7.571 10.184 1.998", "N 4.461 10.238 1.940", "Al 7.588 3.434 1.923", "N 4.539 3.487 1.902", "Sc 7.290 6.694 1.880", "N 4.721 6.597 2.022"]}, "run_times": ["r²SCAN+rVV10 relaxation of the unit cell, with starts or steps proposed by the learned potential PET-MAD, and its Berry phases (4 atoms): 26 s on 8 vCPUs (AMD EPYC).", "r²SCAN+rVV10 relaxations and elastic bands of a clean wall in the DFT code, with starts or steps proposed by the learned potential PET-MAD (36 atoms): 259 s on 8 vCPUs (AMD EPYC).", "r²SCAN+rVV10 single points, with a search for lower electronic states, 2 runs (36 to 216 atoms): 39 to 2,601 s each on 8 vCPUs (AMD EPYC).", "r²SCAN+rVV10 relaxations of the alloy's two single domains, in the DFT code, with starts or steps proposed by the learned potential PET-MAD (216 atoms): 557 s on 8 vCPUs (AMD EPYC).", "r²SCAN+rVV10 relaxations of the alloy with the wall at one place, in the DFT code, with starts or steps proposed by the learned potential PET-MAD, 5 runs (216 atoms): 270 to 346 s each on 8 vCPUs (AMD EPYC).", "r²SCAN+rVV10 elastic bands of one step of the wall, in the DFT code, with starts or steps proposed by the learned potential PET-MAD, 3 runs (216 atoms): 1,599 to 2,236 s each on 8 vCPUs (AMD EPYC).", "r²SCAN relaxation of the unit cell, with starts or steps proposed by the learned potential PET-MAD, and its Berry phases (4 atoms): 22 s on 8 vCPUs (AMD EPYC).", "r²SCAN single points, with a search for lower electronic states (216 atoms): 2,222 s on 8 vCPUs (AMD EPYC).", "PBEsol relaxation of the unit cell, with starts or steps proposed by the learned potential PET-MAD, and its Berry phases (4 atoms): 20 s on 8 vCPUs (AMD EPYC).", "PBEsol single points, with a search for lower electronic states (216 atoms): 533 s on 8 vCPUs (AMD EPYC).", "LDA relaxation of the unit cell, with starts or steps proposed by the learned potential PET-MAD, and its Berry phases (4 atoms): 17 s on 8 vCPUs (AMD EPYC).", "LDA single points, with a search for lower electronic states (216 atoms): 607 s on 8 vCPUs (AMD EPYC).", "HSE06 relaxation of the unit cell, with starts or steps proposed by the learned potential PET-MAD (4 atoms): 19 s on 8 vCPUs (AMD EPYC).", "HSE06 single points, with a search for lower electronic states (216 atoms): 170 s on one H200."]}